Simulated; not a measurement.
{"formula": "Ta4Nb2C3As3", "space_group": "C2/c", "property": "orbital make-up of the electronic states", "method": {"name": "r²SCAN, with Löwdin's projections of the states", "program": "our DFT code", "known_error": "In our tests on 61 crystals, our DFT code and VASP agreed within 0.05 eV on a centre and 1 point on a share nine times in ten, but another choice of orbitals often changes a share by 10 to 60% of itself, and typically moves a centre by 0.1 eV, or by 0.3 for an early metal's d and 0.7 for a metal's p."}, "notes": ["Our DFT code projects the states on free atoms' orbitals, made orthogonal by Löwdin's method, and our own script averages over energy, so counts and shares are approximate.", "A shell's centre is the mean energy of the middle 80% of its filled states, over all its element's atoms, and its marks are the means around their 10% and 90% points. Its count includes its share of the bonds, so a formally empty shell has one too.", "Energies are from the Fermi level, and states are counted down to −17 eV. A shell may have gaps between its marks, so its centre is a mean and needn't be a level. Weight in a distant band can pull a mark far out, and the centre too.", "Densities of states are of both spins, and are converged to about 5%, except beside narrow peaks and in dips. Those at the Fermi level are averaged over about 0.1 eV, so beside a steep edge they take in its tail.", "The rest of the states lies in shells that aren't named, such as most elements' outer s, or in no orbital, as between the atoms. Most metals' empty p shells aren't projected on, so their neighbours' counts and shares take in part of that weight.", "These states are calculated without spin–orbit coupling, which would split Ta 5d."], "values": {"filled_shells": {"Ta 5d": {"electrons_per_atom": 3.9, "centre_eV": -4.15, "lower_mark_eV": null, "upper_mark_eV": -1.1}, "Nb 4d": {"electrons_per_atom": 4.2, "centre_eV": -3.84, "lower_mark_eV": null, "upper_mark_eV": -0.9}, "C 2p": {"electrons_per_atom": 3.3, "centre_eV": -5.14, "lower_mark_eV": -7.0, "upper_mark_eV": -3.3}, "As 4s": {"electrons_per_atom": 1.5, "centre_eV": -12.25, "lower_mark_eV": -13.6, "upper_mark_eV": -8.9}, "As 4p": {"electrons_per_atom": 3.7, "centre_eV": -4.31, "lower_mark_eV": -6.9, "upper_mark_eV": -1.8}}, "states_at_the_fermi_level_per_eV_per_atom": 0.3, "mean_states_per_eV_per_atom_in_ranges_from_the_fermi_level": {"−1.5 to 0 eV": 0.25, "−0.3 to 0 eV": 0.29, "0 to 0.3 eV": 0.32, "0 to 1.5 eV": 0.46}, "shares_at_the_fermi_level_percent": {"Ta 5d": 47, "Nb 4d": 30, "As 4p": 13, "C 2p": 6, "As 4s": 1, "the rest": 3}, "states_at_the_fermi_level_per_eV_per_atom_of_its_element": {"Ta 5d": 0.42, "Nb 4d": 0.54, "C 2p": 0.074, "As 4s": 0.014, "As 4p": 0.15}}, "structure": {"cell": {"a": 10.017, "b": 5.788, "c": 12.274, "beta": 105.78}, "sites": [["Ta", "8f", 0.1144, 0.0876, 0.0938], ["Ta", "8f", 0.2208, 0.081, 0.4062], ["Nb", "8f", 0.0497, 0.4186, 0.9058], ["C", "4c", 0.25, 0.25, 0], ["C", "8f", 0.0858, 0.2431, 0.5], ["As", "4e", 0, 0.9163, 0.25], ["As", "8f", 0.1669, 0.4165, 0.2508]], "relaxed_in": "r²SCAN", "starting_structure": "a calculated one from the Open Quantum Materials Database"}, "ground_state": {"method": "r²SCAN", "program": "our DFT code", "energy_above_hull_meV_per_atom": 16, "magnetic_order": "none"}, "notes_on_the_results": {"notes": ["Part of Ta 5d lies far down, among the s bands, which pull its lower mark down to −9.8 eV, so that isn't given as a value.", "Part of Nb 4d lies far down, among the s bands, which pull its lower mark down to −9.2 eV, so that isn't given as a value.", "Within 1.5 eV of the Fermi level the density of states, per eV and atom and averaged over about 0.1 eV, is highest (0.74) at the upper end of that range. Within 1.5 eV of the Fermi level it is lowest (0.18) at −1.10 eV."]}, "run_times": {"this_property": ["Our DFT code, r²SCAN single point with density of states (24 atoms, 147 k-points, 1,014-point k-mesh for the density of states): 3.7 min on 16 vCPUs (Intel Xeon)."]}}